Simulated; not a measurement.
{"formula": "Y3WAl3Ge2", "space_group": "P-62m", "property": "magnetic ground state among collinear orders", "method": {"name": "r²SCAN", "program": "dft", "known_error": "On metals with no moment on V to Ni or in an f shell in our tests, it told rightly whether a magnet has a net moment or is an antiferromagnet in 4 of 7, gave moments to 7 of 18 that have no magnetic order, and made weak magnets' moments several times too large. Its competing phases and elements may have used any of our builds. Put on one zero, their energies agreed within 0.13 meV per atom in nine of ten, but about one magnetic run in fifty ended in another state."}, "notes": ["The moments are spins alone, and a site's is that within a sphere whose radius is about 0.4 of its atom's shortest bond.", "The values with spin–orbit coupling rest on a further run, with no atom moved and the spins started along c. All the others leave it out.", "The magnetic orders were compared without spin–orbit coupling, which is strong on W, and can change which is lowest.", "r²SCAN can give a metal moments that are too large, or that the real one lacks, and can choose the wrong order."], "caution": "Some of these results are doubtful; see the notes after them.", "structure": {"cell": {"a": 7.003, "c": 4.319}, "sites": [["Y", "3f", 0.4279, 0, 0], ["W", "1a", 0, 0, 0], ["Al", "3g", 0.7666, 0, 0.5], ["Ge", "2d", "1/3", "2/3", 0.5]], "relaxed_in": "r²SCAN", "starting_structure": "a calculated one from the Alexandria database"}, "values": {"magnetic_order": "antiferromagnetic", "kind_of_order_is_decided_in_this_method": false, "net_moment_μB_per_formula_unit": 0.0, "site_moments_μB": {"Y": [0.08, -0.08, 0.06, -0.06], "W": [0.96, -0.96]}, "with_spin_orbit": {"sizes_of_spin_moments_μB": {"W": 0.96}}, "without_it_on_the_same_k_points": {"sizes_of_spin_moments_μB": {"W": 0.98}}, "list_of_orders": [{"order": "the ground state's order (spins opposed in none of the W–W pairs at 4.32 Å and 2/3 at 7.00 Å)", "energy_meV_per_magnetic_atom": -3.3}, {"order": "spins opposed in none of the W–W pairs at 4.32 Å and 1/3 at 7.00 Å", "energy_meV_per_magnetic_atom": -1.3}, {"order": "parallel spins", "energy_meV_per_magnetic_atom": 0}, {"order": "spins opposed in half of the W–W pairs at 4.32 Å and 2/3 at 7.00 Å", "energy_meV_per_magnetic_atom": 61}, {"order": "spins opposed in all of the W–W pairs at 4.32 Å and 2/3 at 7.00 Å (0.8 μB on W)", "energy_meV_per_magnetic_atom": 196}]}, "ground_state": {"method": "r²SCAN", "program": "dft", "energy_above_hull_meV_per_atom": 87}, "notes_on_the_results": {"notes": ["By their coarse meshes of k-points, the list's energies can be several meV off.", "The magnetic order is undecided, since the lowest states are too close to rank with confidence. One of them has a net moment of 2.0 μB per formula unit, and the values are for another. Spins are parallel out to 4.32 Å, and opposed in 2/3 of the W–W pairs at 7.00 Å and in 2/3 at 8.23 Å. The spins form alternating (100) layers, 6.1 Å apart.", "This is the lowest state found from seven collinear starts. The list's distances and energies, per W, are from rougher runs with fewer k-points, on the structure relaxed from parallel spins. With the full k-points, and relaxed only where that promised a gain, this state lies 3.2 meV per W below parallel spins. Relaxing this order promised next to no gain, so its structure is the one to which the parallel start relaxed. The list leaves out further states, from +217 up."]}}